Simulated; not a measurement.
{"conductor": "Os2Al3 (Os2Al3 type)", "space_group": "I4/mmm (139)", "shape": "a free-standing (101) film with both faces ending in Al that, as cut, lies 0.59 Å above the next layer, of Al", "atoms_in_the_bare_cut's_repeat": "Al19Os12", "nominal_thickness_nm_at_r²SCAN's_lattice": 1.88, "series": ["The (101) films of Os2Al3 (Os2Al3 type) with both faces ending in Al that, as cut, lies 0.59 Å above the next layer, of Al", "Conductors' bare films of about 1.8 nm in thickness"], "about": "The ballistic conductance counts the channels that are open along the current, with the atoms at rest. It's the most that this perfect periodic structure could pass, with ideal contacts, and isn't a resistivity: a real line conducts far less once it's longer than a mean free path, and roughness can scatter its surface's states most.", "method": "Plane-wave PAW DFT in VASP, in r²SCAN, PBEsol, RPBE and PBEsol+SOC, at 450 eV, with the datasets Al and Os, about 15 Å of vacuum and no dipole correction. The structure is r²SCAN's, and in PBEsol and RPBE it's scaled evenly to that method's own bulk volume, without being relaxed again. PBEsol+SOC adds spin–orbit coupling to PBEsol's converged potential from a run with no spin, without further self-consistency. The self-consistent run, which gives the work function, has a Gaussian smearing of 0.06 eV, and k-points that span 60 Å or more. In its fixed potential we took the bands and their slopes at 120 k-points in r²SCAN. Our own script then continued each level linearly across its cell of that mesh, found the chemical potential at 300 K, and averaged the number of open channels over the electrons' energies. The bulk's values are calculated likewise, along the same direction. The nominal thickness is that of a layer that holds the conductor's atoms at the bulk's mean volume for an atom. The excess energy is at 0 K, over as much of the bulk crystal as its atoms make, with the rest as Al metal. That is a lower bound, as the conductor may form a richer compound before it can stand beside that element. 1 fΩ m² is 10⁻¹⁵ Ω m², and one quantum is 77.5 µS.", "structure_found_by": "It's a flat cut through the crystal. It keeps r²SCAN's bulk lattice along its plane, in the shortest repeat. PBEsol relaxed all its atoms, both as cut and from a shaken start with no symmetry. The shaken one ended no lower, to within 9 meV, so r²SCAN then relaxed the other. Longer repeats and other packings weren't searched, so it needn't be the lowest form, and a real film might reconstruct or break up. r²SCAN's relaxation has 0.1 eV of smearing, and k-points that span 40 Å or more. With those it also tried a start with parallel moments and one with mixed signs. The cell is 0.031 eV lower with moments, so it was relaxed again with them, and the other methods start from those. Each method's final run also started from larger moments, whose state is taken, with no further relaxation, if it's over 3 meV lower. Another magnetic order may be lower still.", "tests": "Our sums gave free electrons' exact conductance within 1% in one, two and three dimensions, but they can miscount at a node or a small gap, usually upwards, unless the mesh there is very fine. Several metals' bulk conductances are within about 1% of those that a second code, our DFT code, gave by another method, and CoSi's and CuAl2's within 3%. A finer mesh moved most tested bulks' by at most about 1%. In seven films, of Cu, Ru, Mo, NiAl, MoP, CoSi and NbAs, a cutoff of 600 eV, 5 Å more vacuum, denser k-points or a finer mesh for the bands moved r²SCAN's conductance by at most 1.1%, its excess energy by 0.4% and its work function by 0.03 eV (0.7%). ", "lab_check": "The conductance hasn't been checked against measurements. The work functions missed our check, on 24 clean faces of ten elements, in films of 1.5 nm or more, against Derry, Kern and Worth's recommended values (as arXiv:1902.07811 quotes them). On average r²SCAN's were 0.28 eV (5.9%) off, PBEsol's 0.20 eV (4.2%) and RPBE's 0.41 eV (8.7%), mostly too low, where our mark was 5%. Their changes between faces were 38 to 43% off, against a mark of 35%, though about 89% had the right sign.", "doubts": ["Some of these results are doubtful; see the notes after them."], "results": {"r²SCAN": {"ballistic_conductance_along": {"[010]": {"in_quanta_of_2e2_over_h_per_nm_of_width": 10.3, "per_area_of_the_cross_section_per_fOhm_m2": 0.423, "the_bulk's_per_fOhm_m2": 0.534, "over_the_bulk's": 0.792, "quanta_with_the_chemical_potential_shifted_by_eV": {"-0.2": 14.3, "-0.1": 12.5, "+0.1": 9.86, "+0.2": 10.4}, "percent_in_the_up_spin": 53, "conductivity_over_the_bulk's_if_all_states_had_one_lifetime": 0.601}, "[1-1-1]": {"in_quanta_of_2e2_over_h_per_nm_of_width": 5.03, "per_area_of_the_cross_section_per_fOhm_m2": 0.207, "the_bulk's_per_fOhm_m2": 0.3, "over_the_bulk's": 0.691, "quanta_with_the_chemical_potential_shifted_by_eV": {"-0.2": 6.02, "-0.1": 5.69, "+0.1": 4.45, "+0.2": 4.53}, "percent_in_the_up_spin": 50, "conductivity_over_the_bulk's_if_all_states_had_one_lifetime": 0.491}}, "density_of_states_at_the_chemical_potential_per_eV_and_atom_of_the_conductor": 0.303, "the_bulk's_density_of_states": 0.296, "work_function_eV": 3.95, "excess_energy_eV_per_atom": 0.166, "excess_energy_per_nominal_surface_J_m2": 1.83, "moments_in_the_atoms'_spheres_muB": {"least": 0.0, "most": 0.39, "sum": 0.92}}, "PBEsol": {"lengths_scaled_by": 0.9995, "ballistic_conductance_along": {"[010]": {"in_quanta_of_2e2_over_h_per_nm_of_width": 14.4, "per_area_of_the_cross_section_per_fOhm_m2": 0.594, "the_bulk's_per_fOhm_m2": 0.558, "over_the_bulk's": 1.06, "quanta_with_the_chemical_potential_shifted_by_eV": {"-0.2": 13.6, "-0.1": 13.5, "+0.1": 11.2, "+0.2": 9.67}, "conductivity_over_the_bulk's_if_all_states_had_one_lifetime": 0.762}, "[1-1-1]": {"in_quanta_of_2e2_over_h_per_nm_of_width": 6.37, "per_area_of_the_cross_section_per_fOhm_m2": 0.263, "the_bulk's_per_fOhm_m2": 0.31, "over_the_bulk's": 0.847, "quanta_with_the_chemical_potential_shifted_by_eV": {"-0.2": 6.22, "-0.1": 6.36, "+0.1": 4.93, "+0.2": 4.46}, "conductivity_over_the_bulk's_if_all_states_had_one_lifetime": 0.56}}, "density_of_states_at_the_chemical_potential_per_eV_and_atom_of_the_conductor": 0.479, "the_bulk's_density_of_states": 0.339, "work_function_eV": 4.0, "excess_energy_eV_per_atom": 0.172, "excess_energy_per_nominal_surface_J_m2": 1.9, "moments_in_the_atoms'_spheres_muB": "none"}, "RPBE": {"lengths_scaled_by": 1.0121, "ballistic_conductance_along": {"[010]": {"in_quanta_of_2e2_over_h_per_nm_of_width": 12.8, "per_area_of_the_cross_section_per_fOhm_m2": 0.522, "the_bulk's_per_fOhm_m2": 0.537, "over_the_bulk's": 0.973, "quanta_with_the_chemical_potential_shifted_by_eV": {"-0.2": 14.3, "-0.1": 13.1, "+0.1": 10.8, "+0.2": 9.85}, "percent_in_the_up_spin": 50, "conductivity_over_the_bulk's_if_all_states_had_one_lifetime": 0.708}, "[1-1-1]": {"in_quanta_of_2e2_over_h_per_nm_of_width": 5.97, "per_area_of_the_cross_section_per_fOhm_m2": 0.243, "the_bulk's_per_fOhm_m2": 0.299, "over_the_bulk's": 0.812, "quanta_with_the_chemical_potential_shifted_by_eV": {"-0.2": 6.39, "-0.1": 6.01, "+0.1": 4.86, "+0.2": 4.47}, "percent_in_the_up_spin": 48, "conductivity_over_the_bulk's_if_all_states_had_one_lifetime": 0.543}}, "density_of_states_at_the_chemical_potential_per_eV_and_atom_of_the_conductor": 0.459, "the_bulk's_density_of_states": 0.349, "work_function_eV": 3.86, "excess_energy_eV_per_atom": 0.146, "excess_energy_per_nominal_surface_J_m2": 1.57, "moments_in_the_atoms'_spheres_muB": {"least": 0.0, "most": 0.22, "sum": 0.54}}, "PBEsol+SOC": {"lengths_scaled_by": 0.9995, "ballistic_conductance_along": {"[010]": {"in_quanta_of_2e2_over_h_per_nm_of_width": 11.8, "per_area_of_the_cross_section_per_fOhm_m2": 0.485, "the_bulk's_per_fOhm_m2": 0.565, "over_the_bulk's": 0.858, "quanta_with_the_chemical_potential_shifted_by_eV": {"-0.2": 14.8, "-0.1": 12.7, "+0.1": 11.6, "+0.2": 9.25}, "conductivity_over_the_bulk's_if_all_states_had_one_lifetime": 0.653}, "[1-1-1]": {"in_quanta_of_2e2_over_h_per_nm_of_width": 4.59, "per_area_of_the_cross_section_per_fOhm_m2": 0.189, "the_bulk's_per_fOhm_m2": 0.288, "over_the_bulk's": 0.656, "quanta_with_the_chemical_potential_shifted_by_eV": {"-0.2": 6.4, "-0.1": 5.12, "+0.1": 4.15, "+0.2": 3.25}, "conductivity_over_the_bulk's_if_all_states_had_one_lifetime": 0.429}}, "density_of_states_at_the_chemical_potential_per_eV_and_atom_of_the_conductor": 0.397, "the_bulk's_density_of_states": 0.395}}, "agreement_on_the_conductance_per_area": {"[010]": {"range_across_methods_as_percent_of_their_mean": 34, "it_is": "above the bulk's in some methods, and below it in others"}, "[1-1-1]": {"range_across_methods_as_percent_of_their_mean": 33, "it_is": "below the bulk's in every method"}}, "inside_the_film": {"about": "In r²SCAN. The shares of the conductance along [010] weigh each state by its projections on the atoms' spheres, which favour d orbitals.", "layers": 31, "spacings_of_the_top_layers_in_the_bulk_and_here_A": [[0.594, 0.314], [0.599, 0.591], [0.648, 0.532]], "percent_of_the_conductance_by_layer_from_the_top": [["Al", 0.6], ["Al", 1.3], ["Os", 9.3], ["Os", 5.5], ["Al", 0.7], ["Al", 0.3], ["Al", 0.8], ["Os", 7.6], ["Os", 7.1], ["Al", 0.7], ["Al", 0.3], ["Al", 0.8], ["Os", 6.7], ["Os", 7.3], ["Al", 0.8], ["Al", 0.3], ["Al", 0.8], ["Os", 7.3], ["Os", 6.7], ["Al", 0.8], ["Al", 0.3], ["Al", 0.7], ["Os", 7.1], ["Os", 7.6], ["Al", 0.8], ["Al", 0.3], ["Al", 0.7], ["Os", 5.5], ["Os", 9.3], ["Al", 1.3], ["Al", 0.6]]}, "structure_in_r²SCAN": {"repeat_A": [[3.1062, 0.0, 0.0], [1.5531, 7.2484, 0.0]], "currents'_directions": {"[010]": [1.0, 0.0, 0.0], "[1-1-1]": [0.21, 0.978, 0.0]}, "atoms_A": [["Al", 3.106, 3.846, 7.82], ["Al", 3.106, 6.885, 8.133], ["Os", 1.553, 2.128, 8.724], ["Os", 1.553, 5.231, 9.256], ["Al", 3.106, 0.609, 9.989], ["Al", 3.106, 3.332, 10.548], ["Al", 3.106, 6.025, 11.135], ["Os", 1.553, 1.519, 11.747], ["Os", 1.553, 4.462, 12.359], ["Al", 0.0, -0.05, 12.981], ["Al", 3.106, 2.659, 13.587], ["Al", 3.106, 5.368, 14.157], ["Os", 1.553, 0.845, 14.76], ["Os", 1.553, 3.819, 15.408], ["Al", 1.553, 6.533, 16.004], ["Al", 3.106, 1.997, 16.6], ["Al", 3.106, 4.709, 17.196], ["Os", 1.553, 0.174, 17.792], ["Os", 1.553, 3.148, 18.44], ["Al", 1.553, 5.873, 19.043], ["Al", 3.106, 1.335, 19.613], ["Al", 3.106, 4.043, 20.219], ["Os", 3.106, 6.779, 20.841], ["Os", 1.553, 2.474, 21.453], ["Al", 1.553, 5.217, 22.065], ["Al", 3.106, 0.661, 22.652], ["Al", 3.106, 3.384, 23.211], ["Os", 3.106, 6.011, 23.944], ["Os", 1.553, 1.865, 24.476], ["Al", 1.553, 4.356, 25.067], ["Al", 0.0, 0.147, 25.38]], "their_moments_muB": [0.0, 0.01, 0.38, 0.01, 0.0, 0.0, 0.0, 0.04, 0.0, 0.0, 0.0, 0.0, 0.01, 0.0, 0.0, 0.0, 0.0, 0.0, 0.01, 0.0, 0.0, 0.0, 0.0, 0.04, 0.0, 0.0, 0.0, 0.01, 0.38, 0.01, 0.0]}, "notes_on_the_results": {"doubts": ["It has moments in r²SCAN, unlike the bulk in these runs. r²SCAN tends to overestimate a metal's moments, so they may be too large or spurious.", "The methods differ by over half on the largest moment, which is part of their spread.", "PBEsol's state has some spin, which PBEsol+SOC leaves out, so their difference needn't have the size, or even the sign, of spin–orbit coupling's own effect."]}, "run_times": ["r²SCAN relaxation of a bulk crystal, in VASP, 4 runs (1 to 5 atoms): 12 to 587 s each on 16 vCPUs (AMD EPYC, Intel Xeon).", "r²SCAN bands of a bulk crystal, in VASP (5 atoms): 2,963 s on 32 vCPUs (AMD EPYC).", "PBEsol relaxation of a bulk crystal, in VASP, 4 runs (1 to 5 atoms): 6 to 147 s each on 16 vCPUs (AMD EPYC).", "PBEsol bands of a bulk crystal, in VASP (5 atoms): 611 s on 32 vCPUs (AMD EPYC).", "RPBE relaxation of a bulk crystal, in VASP, 4 runs (1 to 5 atoms): 6 to 230 s each on 16 vCPUs (AMD EPYC).", "RPBE bands of a bulk crystal, in VASP (5 atoms): 566 s on 32 vCPUs (AMD EPYC).", "PBEsol bands with spin–orbit coupling of a bulk crystal, in VASP (5 atoms): 3,142 s on 32 vCPUs (Intel Xeon).", "PBEsol relaxation of a film, in VASP, 2 runs (31 atoms): 1,209 to 1,234 s each on 32 vCPUs (AMD EPYC).", "r²SCAN relaxation of a film, in VASP, 2 runs (31 atoms): 1,510 to 2,792 s each on 32 vCPUs (AMD EPYC).", "r²SCAN single point of a film, in VASP, 3 runs (31 atoms): 1,372 to 2,420 s each on 32 vCPUs (AMD EPYC, Intel Xeon).", "r²SCAN bands of a film, in VASP (31 atoms): 13,561 s on 32 vCPUs (AMD EPYC).", "r²SCAN single point of a bulk crystal, in VASP, 2 runs (1 to 5 atoms): 20 to 1,737 s each on 16 vCPUs (AMD EPYC, Intel Xeon).", "PBEsol bands of a film, in VASP (31 atoms): 3,702 s on 32 vCPUs (AMD EPYC).", "PBEsol single point of a film, in VASP (31 atoms): 1,562 s on 32 vCPUs (AMD EPYC).", "PBEsol single point of a bulk crystal, in VASP, 2 runs (1 to 5 atoms): 5 to 833 s each on 16 vCPUs (AMD EPYC).", "RPBE bands of a film, in VASP (31 atoms): 2,834 s on 32 vCPUs (AMD EPYC).", "RPBE single point of a film, in VASP (31 atoms): 1,530 s on 32 vCPUs (AMD EPYC).", "RPBE single point of a bulk crystal, in VASP, 2 runs (1 to 5 atoms): 37 to 1,026 s each on 16 vCPUs (AMD EPYC).", "PBEsol bands with spin–orbit coupling of a film, in VASP (31 atoms): 5,727 s on 32 vCPUs (AMD EPYC)."]}